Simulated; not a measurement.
{"formula": "Nb2FePtSn2", "space_group": "I-42d", "property": "electronic permittivity and Born charges", "method": {"name": "HSE06 perturbation theory, with the ions held, on the structure from r²SCAN", "program": "dft", "known_error": "In our tests of HSE06 on 19 crystals without moments, the electronic permittivity was typically 2% from the measured one, and at worst 35% too low."}, "notes": ["The structure's stability wasn't tested in HSE06.", "The values leave out spin–orbit coupling.", "The remaining notes are on the crystal's structure and ground state.", "In an intermetallic compound, boride, carbide or silicide of a transition metal, the gap in r²SCAN can be too wide as well as too narrow."], "caution": "Some of these results are doubtful; see the notes after them.", "structure": {"cell": {"a": 6.118, "c": 12.12}, "sites": [["Nb", "8d", 0.2327, 0.25, 0.125], ["Fe", "4a", 0, 0, 0], ["Pt", "4b", 0, 0, 0.5], ["Sn", "8d", 0.7611, 0.25, 0.125]], "relaxed_in": "r²SCAN", "starting_structure": "a calculated one from the Open Quantum Materials Database"}, "values": {"electronic_permittivity": null, "refractive_index": null, "principal_refractive_indices": null, "birefringence": null, "reflectance_below_the_gap": null, "electronic_polarisability_Å3_per_formula_unit": null, "electronic_permittivity_tensor": null, "born_charges_e": null}, "ground_state": {"method": "r²SCAN", "program": "dft", "energy_above_hull_meV_per_atom": 0, "magnetic_order": "none"}, "notes_on_the_results": {"notes": ["Those differ slightly, which adds to the error of any difference between the runs, and can by itself fail a check.", "The numbers that follow are only as calculated, and are too unsure to count as results. The response to a field didn't converge with the k-points of our usual mesh, and no finer one was run.", "Electronic permittivity ε∞, with the ions held: 19.98 in the plane of a and b and 19.74 along c, with a mean of 19.90. Well below the gap and above the vibrations, the mean gives a refractive index of 4.461, and the birefringence is 0.027, with the lower index for a field along c.", "Born charges in e, as means over directions: Nb +4.62 (principal values +3.56, +4.48 and +5.81), Fe −7.69, Pt −5.13, Sn +1.79.", "Where the gap without exact exchange is narrow or closed, as it is here, HSE06's electronic permittivity can be far off."]}, "run_times": {"this_property": ["HSE06 single point (12 atoms, 32 k-points): 27 s on 16 vCPUs (Intel Xeon).", "HSE06 DFPT permittivity and Born charges with their ground state (12 atoms, 32 k-points): 30 min on 16 vCPUs (Intel Xeon).", "r²SCAN DFPT permittivity and Born charges with their ground state (12 atoms, 32 k-points): 8.9 min on 4 vCPUs (Intel Xeon).", "r²SCAN DFPT permittivity and Born charges with their ground state (12 atoms, 5×5×5 k-mesh, 7×7×7 k-mesh for the density and further k-points of its own for the field's response): 69 s on 16 vCPUs (AMD EPYC).", "Together these used 9.0 vCPU-hours."]}}